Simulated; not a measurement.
{"formula": "MnIr3", "space_group": "Pmmm", "property": "electric field gradients and quadrupole couplings", "method": {"name": "r²SCAN", "program": "dft", "known_error": "These runs use the DFT code's usual PAW data, as the ground state did."}, "notes": ["The gradients are for atoms at rest. Vzz is the tensor's principal value of largest size. A coupling is the size of eQVzz/h, for the isotope's tabulated quadrupole moment Q (Stone, IAEA, INDC(NDS)-0833, 2021). A site's number counts its element's sites in the structure's order.", "Spin–orbit coupling is left out, which can move the gradients at and beside Ir. In our tests it moved some heavy elements' by next to nothing, and Bi's in Bi₂Se₃ by over half.", "The gradients are those of the magnetic state, whose order, uneven filling of the orbitals or slight distortion can give a site a gradient or an asymmetry that the structure's symmetry forbids. Where it makes a site's atoms differ, the largest is given. An NQR line leaves out the hyperfine field of that order, which would split it.", "The remaining notes are on the crystal's structure and ground state.", "r²SCAN can give a metal moments that are too large, or that the real one lacks, and can choose the wrong order."], "caution": "Some of these results are doubtful; see the notes after them.", "structure": {"cell": {"a": 2.722, "b": 3.785, "c": 5.419}, "sites": [["Mn", "1a", 0, 0, 0], ["Ir", "1c", 0, 0, 0.5], ["Ir", "2t", 0.5, 0.5, 0.2479]], "relaxed_in": "r²SCAN", "starting_structure": "a calculated one from the Alexandria database"}, "values": {"sites": {"Mn": {"Vzz_1e21_V_per_m2": 2.37, "asymmetry": 0.2, "isotope": "55Mn", "quadrupole_coupling_size_MHz": 18.9, "highest_NQR_line_MHz": 5.63}, "Ir1": {"Vzz_1e21_V_per_m2": -5.73, "asymmetry": 0.88, "Vzz_axis": "along c (towards a neighbouring Mn)", "isotope": "191Ir", "quadrupole_coupling_size_MHz": 113, "highest_NQR_line_MHz": 63.4}, "Ir2": {"Vzz_1e21_V_per_m2": 4.74, "asymmetry": 0.22, "Vzz_axis": "along b", "isotope": "191Ir", "quadrupole_coupling_size_MHz": 93.4, "highest_NQR_line_MHz": 47.1}}}, "ground_state": {"method": "r²SCAN", "program": "dft", "energy_above_hull_meV_per_atom": 47, "magnetic_order": "antiferromagnetic"}, "notes_on_the_results": {"notes": ["By Löwdin's projections in the DFT code, Ir1's d orbitals hold 7.88 electrons, and dxy + dx²−y² − (dxz + dyz)/2 − dz² is −0.14, with z along the axis of Vzz; Ir2's d orbitals hold 7.96 electrons, and dxy + dx²−y² − (dxz + dyz)/2 − dz² is −0.04, with z along the axis of Vzz. These counts move charge from anions to cations, so they compare only between sites with like neighbours, and to about 0.03 electron. A positive imbalance makes Vzz more positive, but uneven p orbitals, which aren't counted, often outweigh it.", "The gradient at Ir1 and Ir2 is less sure than the known error says.", "At Mn, a coarser mesh of k-points may change the gradient by up to a quarter, or by 0.04 × 10²¹ V/m² where it is small.", "Where the asymmetry is near 1, Vzz's sign and axis say little.", "The remaining notes are on the crystal's structure and ground state.", "Another structure of this formula, one built by analogy with a form of FeIr₃, in space group I4/mmm, lies 31 meV per atom below the crystal."]}, "run_times": {"this_property": ["r²SCAN single point with electric field gradients (8 atoms, 3,672 k-points, spin-polarised): 7.0 min on 16 vCPUs (Intel Xeon).", "r²SCAN single point with electric field gradients on a coarser k-mesh as a check (8 atoms, 1,584 k-points, spin-polarised): 40 s on 16 vCPUs (Intel Xeon).", "r²SCAN single point (8 atoms, 880 k-points, spin-polarised): 20 s on 16 vCPUs (Intel Xeon).", "Together these used 2.1 vCPU-hours."]}}